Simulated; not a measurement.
{"what": "the O 1s and C 1s XPS lines at a defect", "defect": "interstitial H", "place": "0.1 Å into the 4H-SiC from interface 1, 4H-SiC(1-100) under SiO₂", "stack": "SiO₂ on 4H-SiC(1-100)", "series": ["XPS lines: interstitial H in a stack of SiO₂ on 4H-SiC(1-100), by its depth at interface 1, 4H-SiC(1-100) under SiO₂"], "model": "The clean cell has 265 atoms and is 12.3 × 10.1 Å in the plane. It repeats 13 Å of 4H-SiC and 12 Å of amorphous SiO₂, with no vacuum. In the plane the 4H-SiC has r²SCAN's lattice constant (a = 3.078 Å). The film is one small, fully bonded network of about 2.2 g/cm³, which stands in for the glass. Interface 1 has seven Si–O, four C–Si and three C–O bonds to the film. Interface 2 has seven Si–O, five C–Si and two C–O bonds to the film. The cell is one of 48 networks that were annealed by switching bonds under a model of springs, with four H atoms on chosen sorts of site. The learned potential PET-MAD relaxed the lowest, and r²SCAN chose among eight for a low energy, a clean gap, a small field in the channel and a usual density. The cell was aged until 47 anneals and pushes with PET-MAD proposed nothing that r²SCAN put 0.01 eV lower. r²SCAN then relaxed its atoms and its period. A real interface has many local structures, and this is only one.", "method": "XPS binding energies by ΔSCF in VASP 6.6.1, with plane waves to 420 eV and PAW potentials, in the screened hybrid HSE06, the meta-GGA r²SCAN and the GGA PBEsol, each self-consistent. A binding energy is the total energy with one core electron taken from one atom, less the ground state's, with the atoms held. The valence electrons relax about the hole. The hole is spherical and has no spin, and the other core electrons are frozen, so there are no multiplets, spin–orbit splittings, satellites or widths. The structures were relaxed beforehand in our DFT code's HSE06. The runs have the one k-point (¼, ¼, ¼). The electron leaves the cell, and the hole's periodic images are removed by this study's own solution of Komsa and Pasquarello's model, with the layers' calculated optical permittivities. That leaves a lone hole at its nearest interface, with the thick layer on each side going on for ever, and with any layer of under 8.5 Å between them as it is. No layer has free carriers. The defect has the lowest form that a search found near its site, from starts that were built by rule or proposed by learned potentials. It's named as it was built, and its bonds show what it became. Only a few of the added and near atoms have a hole. Most near ones were picked for a bond to an added atom or for the largest change of their potential in our DFT code, so they aren't typical. Each charge has the spin that a search for lower electronic states found in our DFT code, and keeps it with the hole. Of the charges that stayed at the defect, those given are up to three that HSE06 has lowest as the Fermi level crosses the gap of 4H-SiC, with the one at its top, and the neutral one of a bare O vacancy. None under −4 was tried, and those over +4 only for some impurities and added protons. The defect's own images are removed by that model too, with static permittivities, and its cell is lined up with the clean stack at the far atoms. The PAW files are C, H, O and Si_GW. VASP's warning from BRMIX comes once, as a charged cell's run starts from neutral atoms' densities, and is harmless there. Where mixing didn't settle, a run went on by direct minimisation, and any error from FEXCP is that first try's.", "known_errors": "Against measurements, this study's HSE06 values (r²SCAN's at metals) were off on average by 0.32 eV (28.4%) in 55 shifts of atoms at interfaces or defects (with the right sign in 50 of the 51 of 0.3 eV or more), 0.33 eV (12.1%) in 16 shifts between layers (with the right sign in 16 of the 16 of 0.3 eV or more) and 0.42 eV (42% of a typical shift of 1 eV) in 38 lines counted from another element's or from a metal's Fermi level. Our marks are 25% with nine right signs in ten for each of the first two groups, and 0.5 eV for the third. By those, the first misses. Without GeO₂'s values, whose miss led us to change Ge's PAW file, the first group was 0.29 eV (26.6%) off, and the first misses. 49 more measured values have no calculated one. A measured peak's assignment to a bonding is itself often inferred, and some were measured on another shell, as Ga's and Ge's 3d. Of the shifts in the first two groups, O's 12 were 0.50 eV (32.1%) off. As a test of the frozen core, HSE06's shifts between gas molecules were set against all-electron ΔSCF in PySCF: O 1s was, on average over 15 shifts, 0.02 eV (1%) off; C 1s was, on average over 6 shifts, 0.09 eV (2%) off, mostly too large. In r²SCAN, a cell of twice the area moved six shifts in three clean stacks by up to 0.04 eV (4% of a shift of 1 eV), and a 4 × 4 mesh of k-points by up to 0.01. A shift between two layers includes this model's interface dipole. Its error can only be judged from the band offsets, which have the functional's own error too. Over this study's defects the size checks average 0.02, 0.03 and 0.07 eV at charges 0, ±1 and ±2 (about 9, 3 and 6% of the initial-state changes), though far-reaching forms have none. At ±3 and ±4, where few have one, the correction for the defect's images averages 0.4 eV (25%). No higher charge has one, so those are the least sure. ", "notes": ["With the defect in charge −1, the H is no atom or hydride, but still a proton on an anion, and each electron beyond charge +1 lies on the stack's own atoms beside it; some of its carriers may lie in one of the stack's own traps, and not on the defect; O225 lies 1.4 Å from its own site in the clean stack.", "An unpaired electron splits the lines of the atoms that it lies on, and the values are of the mean."], "conventions": "A shift is positive where the binding energy is higher, and counts from a layer's mean line in the clean stack: O 1s from that of the amorphous SiO₂ and C 1s from that of the 4H-SiC. A mean line is that of the layer's regular inner atoms, with their mean initial state and the mean screening of up to three of them. A shift's initial-state part is that of the core's Kohn–Sham level in the ground state, and its final-state part is the rest, which comes from how the hole is screened. Each binding energy is calculated as a difference from the same line in a gas, and put on an absolute scale by the measured O 1s at 539.9 eV in H₂O (as given in Huang, J. Chem. Theory Comput., 20, 7990, 2024) and C 1s at 290.91 eV in CH₄ (as given in Huang, J. Chem. Theory Comput., 20, 7990, 2024). A shift uses no measured value. The valence edge of 4H-SiC is its bulk's, at the layer's middle in the clean stack, in each functional's own bands, and a crystal's includes spin–orbit coupling. Its distance from this cell's last filled level is our DFT code's, with r²SCAN's for PBEsol. A measurement from the Fermi level is higher by that level's height over the edge. An IAO charge is an atom's charge in our DFT code's intrinsic atomic orbitals, in HSE06, without the hole. Atoms keep their numbers in the clean stack. A depth counts from the plane that divides two layers, which an interface's own atoms can lie on either side of. Both interfaces are 4H-SiC(1-100) under SiO₂. Added atoms follow the last. A change is an atom's binding energy with the defect, less its own in the clean stack. Places in Å count from the defect's centre, with z across the layers. A size check is what a cell of twice the area, relaxed again, would add to a line's initial-state part, going by the potential at that atom in our DFT code's HSE06. The values don't include it.", "mean_lines_of_the_clean_stack": [{"line": "C 1s", "layer": "4H-SiC", "inner_atoms": 40, "of_which_a_hole_counts_in_the_mean": 1, "shift_eV": "the zero", "C 1s binding energy from the valence edge of 4H-SiC, eV": {"HSE06": 281.51, "r²SCAN": 281.82, "PBEsol": 282.28}, "standard_deviation_of_their_initial_state_shifts_in_PBEsol_eV": 0.06, "slope_of_the_layer's_initial_state_shifts_along_z_in_PBEsol_eV_per_nm": 0.02, "part of the line that is screening by the other layers, in the continuum model, eV": 0.04}, {"line": "O 1s", "layer": "amorphous SiO₂", "inner_atoms": 36, "of_which_a_hole_counts_in_the_mean": 3, "shift_eV": "the zero", "O 1s binding energy from the valence edge of 4H-SiC, eV": {"HSE06": 530.67, "r²SCAN": 531.18, "PBEsol": 531.44}, "standard_deviation_of_their_initial_state_shifts_in_PBEsol_eV": 0.18, "slope_of_the_layer's_initial_state_shifts_along_z_in_PBEsol_eV_per_nm": 0.3, "part of the line that is screening by the other layers, in the continuum model, eV": -0.16}], "the_same_atoms_in_the_clean_stack": [{"atom": "O215", "place": "0.3 Å into the amorphous SiO₂ from interface 1", "bonds_angstrom": {"Si169": 1.63, "Si145": 1.653}, "bond_angles_degrees": [124], "iao_charge": -0.88, "O 1s shift, eV": {"HSE06": -0.64, "r²SCAN": -0.64, "PBEsol": -0.67}, "parts_of_PBEsol's_shift_eV": {"initial_state": 0.04, "final_state": -0.71}}, {"atom": "C144", "place": "1.0 Å into the 4H-SiC from interface 1", "bonds_angstrom": {"Si142": 1.883, "Si132": 1.887, "Si131": 1.908, "Si192": 1.914}, "iao_charge": -1.11, "C 1s shift, eV": {"HSE06": 0.23, "r²SCAN": 0.23, "PBEsol": 0.22}, "parts_of_PBEsol's_shift_eV": {"initial_state": 0.11, "final_state": 0.11}}, {"atom": "O225", "place": "1.0 Å into the amorphous SiO₂ from interface 1", "bonds_angstrom": {"C159": 1.457, "Si192": 1.657}, "bond_angles_degrees": [108], "iao_charge": -0.65, "O 1s shift, eV": {"HSE06": -0.57, "r²SCAN": -0.6, "PBEsol": -0.56}, "parts_of_PBEsol's_shift_eV": {"initial_state": 0.4, "final_state": -0.96}}], "with_the_defect": [{"charge": "+1", "net_spin_moment_mu_B": 0, "place": "1.3 Å into the amorphous SiO₂ from interface 1", "new_bonds_angstrom": {"O215–H266": 1.04}, "atoms_with_a_hole": [{"atom": "O215", "which": "bonded to the added H", "place": "0.4 Å into the amorphous SiO₂ from interface 1", "bonds_angstrom": {"H266": 1.042, "Si169": 1.737, "Si145": 1.794}, "bond_angles_degrees": [110, 119, 125], "iao_charge": -0.75, "O 1s shift, eV": {"HSE06": 2.23, "r²SCAN": 2.2, "PBEsol": 2.0}, "parts_of_PBEsol's_shift_eV": {"initial_state": 2.6, "final_state": -0.6}, "change_eV": {"HSE06": 2.87, "r²SCAN": 2.84, "PBEsol": 2.68}, "parts_of_PBEsol's_change_eV": {"initial_state": 2.56, "final_state": 0.12}, "size_check_eV": 0.0}, {"atom": "C144", "which": "4.8 Å from the defect's centre", "place": "1.0 Å into the 4H-SiC from interface 1", "bonds_angstrom": {"Si142": 1.884, "Si132": 1.892, "Si131": 1.9, "Si192": 1.915}, "iao_charge": -1.11, "C 1s shift, eV": {"HSE06": 0.62, "r²SCAN": 0.62, "PBEsol": 0.58}, "parts_of_PBEsol's_shift_eV": {"initial_state": 0.48, "final_state": 0.1}, "change_eV": {"HSE06": 0.39, "r²SCAN": 0.39, "PBEsol": 0.36}, "parts_of_PBEsol's_change_eV": {"initial_state": 0.37, "final_state": -0.01}, "size_check_eV": 0.01}, {"atom": "O225", "which": "6.2 Å from the defect's centre", "place": "1.0 Å into the amorphous SiO₂ from interface 1", "bonds_angstrom": {"C159": 1.457, "Si192": 1.656}, "bond_angles_degrees": [108], "iao_charge": -0.65, "O 1s shift, eV": {"HSE06": -0.26, "r²SCAN": -0.3, "PBEsol": -0.28}, "parts_of_PBEsol's_shift_eV": {"initial_state": 0.69, "final_state": -0.97}, "change_eV": {"HSE06": 0.31, "r²SCAN": 0.3, "PBEsol": 0.28}, "parts_of_PBEsol's_change_eV": {"initial_state": 0.29, "final_state": -0.01}, "size_check_eV": 0.04}], "near_atoms_angstrom": {"H266": [0.0, 0.0, 0.0], "O215": [0.15, -0.47, -0.92], "O242": [-0.24, 0.44, 1.37], "Si169": [-0.18, -2.17, -0.79], "Si145": [-0.04, 0.34, -2.51], "Si172": [-1.37, 1.68, 1.43], "O249": [-1.58, -2.11, -0.03], "Si170": [0.91, 0.19, 2.58], "O257": [-1.39, 2.37, -0.01], "H162": [1.5, 2.44, -0.19], "O236": [1.95, -0.95, 2.2], "O230": [0.87, -3.01, 0.1], "C147": [-0.06, 2.19, -2.43], "O254": [3.24, 0.13, -0.76], "O228": [-3.2, -0.28, -0.91], "O226": [-2.86, 1.14, 1.72], "Si153": [-1.57, 2.86, -1.55], "C144": [3.07, -2.84, -2.38], "O225": [4.18, -4.55, -0.36]}, "PBEsol's initial-state changes of the near atoms' lines, with no hole, eV": {"O215 1s": 2.56, "O242 1s": 1.66, "Si169 2p": 1.06, "Si145 2p": 1.03, "Si172 2p": 0.91, "O249 1s": 0.82, "Si170 2p": 0.93, "O257 1s": 0.72, "O236 1s": 0.73, "O230 1s": 0.73, "C147 1s": 0.61, "O254 1s": 0.45, "O228 1s": 0.51, "O226 1s": 0.69, "Si153 2p": 0.52}}, {"charge": "0", "net_spin_moment_mu_B": 1, "hirshfeld_spins_in_dft's_HSE06": {"Si192": 0.62}, "place": "0.1 Å into the 4H-SiC from interface 1", "new_bonds_angstrom": {"C144–H266": 1.1}, "broken_bonds_angstrom": {"C144–Si192": 3.44}, "atoms_with_a_hole": [{"atom": "O215", "which": "3.4 Å from the defect's centre", "place": "0.3 Å into the amorphous SiO₂ from interface 1", "bonds_angstrom": {"Si169": 1.629, "Si145": 1.653}, "bond_angles_degrees": [123], "iao_charge": -0.88, "O 1s shift, eV": {"HSE06": -0.66, "r²SCAN": -0.65, "PBEsol": -0.68}, "parts_of_PBEsol's_shift_eV": {"initial_state": 0.03, "final_state": -0.71}, "change_eV": {"HSE06": -0.02, "r²SCAN": -0.01, "PBEsol": -0.01}, "parts_of_PBEsol's_change_eV": {"initial_state": -0.02, "final_state": 0.01}, "size_check_eV": 0.0}, {"atom": "C144", "which": "bonded to the added H", "place": "1.1 Å into the 4H-SiC from interface 1", "bonds_angstrom": {"H266": 1.097, "Si131": 1.859, "Si142": 1.864, "Si132": 1.866}, "iao_charge": -1.0, "C 1s shift, eV": {"HSE06": 0.08, "r²SCAN": 0.13, "PBEsol": 0.07}, "parts_of_PBEsol's_shift_eV": {"initial_state": -0.31, "final_state": 0.38}, "change_eV": {"HSE06": -0.15, "r²SCAN": -0.1, "PBEsol": -0.15}, "parts_of_PBEsol's_change_eV": {"initial_state": -0.42, "final_state": 0.27}, "size_check_eV": 0.0}, {"atom": "O225", "which": "3.1 Å from the defect's centre", "place": "1.1 Å into the amorphous SiO₂ from interface 1", "bonds_angstrom": {"C159": 1.446, "Si192": 1.637}, "bond_angles_degrees": [124], "iao_charge": -0.65, "O 1s shift, eV": {"HSE06": -0.48, "r²SCAN": -0.51, "PBEsol": -0.46}, "parts_of_PBEsol's_shift_eV": {"initial_state": 0.47, "final_state": -0.93}, "change_eV": {"HSE06": 0.09, "r²SCAN": 0.1, "PBEsol": 0.1}, "parts_of_PBEsol's_change_eV": {"initial_state": 0.07, "final_state": 0.03}, "size_check_eV": 0.0}], "near_atoms_angstrom": {"H266": [0.0, 0.0, 0.0], "C144": [0.03, -0.38, -1.03], "O261": [0.75, -0.05, 2.14], "Si131": [-1.48, 0.27, -1.9], "Si142": [0.02, -2.24, -0.98], "Si132": [1.57, 0.27, -1.86], "O230": [-2.06, -0.55, 1.52], "O254": [0.31, 2.52, 0.69], "Si192": [2.09, -0.87, 1.68], "O210": [2.88, -0.14, 0.45], "Si146": [0.1, 2.83, -0.94], "O225": [1.59, -2.37, 1.25], "Si169": [-3.07, 0.38, 0.65], "C133": [-1.41, 2.16, -1.87], "C143": [-3.05, -0.38, -1.06], "C150": [3.07, -0.43, -0.97], "C156": [-1.55, -2.87, -0.17], "O215": [-2.78, 1.97, 0.43]}, "PBEsol's initial-state changes of the near atoms' lines, with no hole, eV": {"C144 1s": -0.42, "O261 1s": 0.14, "Si131 2p": -0.34, "Si142 2p": -0.06, "Si132 2p": -0.04, "O230 1s": 0.0, "O254 1s": -0.02, "Si192 2p": -0.08, "O210 1s": 0.12, "Si146 2p": 0.01, "O225 1s": 0.07, "Si169 2p": -0.02, "C133 1s": -0.06, "C143 1s": -0.05, "C150 1s": 0.11, "C156 1s": -0.04}}, {"charge": "−1", "net_spin_moment_mu_B": 0, "place": "1.2 Å into the amorphous SiO₂ from interface 1", "new_bonds_angstrom": {"C159–Si192": 2.17, "Si177–O225": 1.75, "O261–H266": 0.98}, "broken_bonds_angstrom": {"C159–O225": 2.81}, "atoms_with_a_hole": [{"atom": "O215", "which": "3.1 Å from the defect's centre", "place": "0.3 Å into the amorphous SiO₂ from interface 1", "bonds_angstrom": {"Si169": 1.634, "Si145": 1.654}, "bond_angles_degrees": [124], "iao_charge": -0.88, "O 1s shift, eV": {"HSE06": -0.99, "r²SCAN": -0.99, "PBEsol": -1.0}, "parts_of_PBEsol's_shift_eV": {"initial_state": -0.28, "final_state": -0.72}, "change_eV": {"HSE06": -0.35, "r²SCAN": -0.35, "PBEsol": -0.33}, "parts_of_PBEsol's_change_eV": {"initial_state": -0.32, "final_state": -0.01}, "size_check_eV": -0.01}, {"atom": "C144", "which": "2.9 Å from the defect's centre", "place": "1.0 Å into the 4H-SiC from interface 1", "bonds_angstrom": {"Si142": 1.858, "Si132": 1.867, "Si131": 1.881, "Si192": 2.031}, "iao_charge": -1.12, "C 1s shift, eV": {"HSE06": -0.65, "r²SCAN": -0.64, "PBEsol": -0.59}, "parts_of_PBEsol's_shift_eV": {"initial_state": -0.63, "final_state": 0.04}, "change_eV": {"HSE06": -0.87, "r²SCAN": -0.87, "PBEsol": -0.81}, "parts_of_PBEsol's_change_eV": {"initial_state": -0.73, "final_state": -0.08}, "size_check_eV": 0.01}, {"atom": "O225", "which": "3.0 Å from the defect's centre", "place": "2.1 Å into the amorphous SiO₂ from interface 1", "bonds_angstrom": {"Si192": 1.644, "Si177": 1.75}, "bond_angles_degrees": [106], "iao_charge": -0.91, "O 1s shift, eV": {"HSE06": -2.46, "r²SCAN": -2.46, "PBEsol": -2.35}, "parts_of_PBEsol's_shift_eV": {"initial_state": -1.67, "final_state": -0.68}, "change_eV": {"HSE06": -1.89, "r²SCAN": -1.85, "PBEsol": -1.8}, "parts_of_PBEsol's_change_eV": {"initial_state": -2.07, "final_state": 0.27}, "size_check_eV": -0.01}], "near_atoms_angstrom": {"H266": [0.0, 0.0, 0.0], "O261": [0.49, -0.74, 0.41], "O254": [0.07, 1.38, -0.66], "Si167": [1.41, 1.88, 0.2], "Si192": [0.94, -2.19, -0.53], "O236": [-1.12, -0.2, 2.18], "Si177": [-0.02, -1.56, 1.92], "O203": [1.37, 1.57, 1.77], "Si146": [-0.08, 1.57, -2.32], "C144": [-0.06, -1.77, -2.25], "O230": [-2.25, -1.91, 0.22], "O209": [2.67, 1.25, -0.63], "O225": [0.38, -2.88, 0.85], "O210": [2.49, -1.57, -0.91], "O215": [-2.94, 0.6, -0.9], "O216": [1.37, -1.27, 2.71], "Si169": [-3.26, -0.99, -0.67]}, "PBEsol's initial-state changes of the near atoms' lines, with no hole, eV": {"O261 1s": -0.56, "O254 1s": -0.09, "Si167 2p": -0.38, "Si192 2p": -0.53, "O236 1s": -1.24, "Si177 2p": -0.62, "O203 1s": -0.58, "Si146 2p": -0.3, "C144 1s": -0.73, "O230 1s": -0.41, "O209 1s": -0.28, "O225 1s": -2.07, "O210 1s": -0.69, "O215 1s": -0.32, "O216 1s": -0.93, "Si169 2p": -0.35}}], "agreement_of_the_functionals_on_the_changes": {"margin": 0.1, "all methods": {"on_each_atom's_sign": {"agree": 6, "disagree": 0, "too_close_to_tell": 3}, "on_each_pair's_order": {"agree": 34, "disagree": 0, "too_close_to_tell": 2}}, "r²SCAN against HSE06": {"on_each_atom's_sign": {"agree": 6, "disagree": 0, "too_close_to_tell": 3}, "on_each_pair's_order": {"agree": 34, "disagree": 0, "too_close_to_tell": 2}, "mean_difference": 0.00778, "mean_absolute_difference_as_percent_of_the_mean_size": 2.2, "mean_absolute_difference_in_changes_between_atoms_as_percent_of_their_mean_size": 2.1}, "PBEsol against HSE06": {"on_each_atom's_sign": {"agree": 7, "disagree": 0, "too_close_to_tell": 2}, "on_each_pair's_order": {"agree": 35, "disagree": 0, "too_close_to_tell": 1}, "mean_difference": -0.00667, "mean_absolute_difference_as_percent_of_the_mean_size": 6.3, "mean_absolute_difference_in_changes_between_atoms_as_percent_of_their_mean_size": 6.2}}, "median minutes for one hole on 32 CPUs, with each functional starting from the last one's orbitals": {"PBEsol": 3.1, "r²SCAN": 3.9, "HSE06": 18.7}, "run_times": ["single points of the ground state in VASP, in PBEsol, then r²SCAN, then HSE06, 4 runs (265 to 266 atoms): 1,825 to 3,755 s each on 32 vCPUs (AMD EPYC, Intel Xeon).", "single points with a core hole in VASP, in PBEsol, then r²SCAN, then HSE06, 16 runs (265 to 266 atoms): 1,045 to 3,676 s each on 32 vCPUs (AMD EPYC, Intel Xeon)."]}